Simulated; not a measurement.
{"material": "amorphous Ta₂Zr₂O₉ on InAlAs₂", "family": "amorphous insulators on silicon, germanium and other cubic channels", "design": {"channel": "InAlAs2", "host": "Ta", "guest": "Zr", "share": 0.5, "nitrogen": 0}, "what": "one cell of amorphous Ta₂Zr₂O₉", "formula": "Ta16Zr16O72", "method": "Quenched from the melt with the learned potential PET-MAD, which also gave the vibrations, and relaxed with its cell in r²SCAN (our DFT code). The gap with vibrations is from one snapshot, so its difference from the gap at rest is noisy. A gap is at Γ. It passes over one filled level for every 20 anions, and up to as many empty ones that are spread over fewer than ten atoms. The optical permittivity is from r²SCAN in VASP.", "check_against_measurements": {"summary": "This method failed its check, against internal photoemission from one group on 12 channels and photoemission from seven groups on silicon. Between channels, a change in the insulator's conduction edge over the channel's valence edge was 0.68 eV off (root mean square), where 0.5 was allowed and predicting no change gives 0.70. A change of insulator was 0.69 eV off for electrons, against 0.64, and 0.87 for holes, against 0.92. Without silica, both were about twice as far off as predicting no change. Against internal photoemission, the conduction edges of insulators other than silica lay 0.5 eV too low on silicon, on average, and 0.5 eV too high on germanium. Barriers for holes were 0.7 eV too high on average, and Al₂O₃'s and HfO₂'s on silicon 0.9 to 2.3 eV too high. Nine of the alloy channels weren't compared, SiGe among them. The channel's gap, which the barrier for electrons subtracts, is unchecked, as are the density, the permittivity and the bonds.", "properties": {}}, "caveats": ["By our own rule, a cell is partly crystallised if its cations' strongest Bragg peak is over half a perfect crystal's. Glassy ones have 0.15 to 0.4 of it, and some lie between.", "The hybrid's gaps of these glasses can miss those of real films by about 2 eV either way. Silica's is 9.9 eV against a measured 8.9 (Afanas'ev and Stesmans, 2000)."], "quench_ps": 13.8, "partly_crystallised": false, "density_g_cm3": 6.492, "optical_permittivity_zz": 4.305, "gap_ev": {"r2scan": 4.07, "hse06": 5.152, "dielectric_dependent_pbe0": 5.756, "dielectric_dependent_pbe0_with_vibrations": 5.363}, "cations": {"Ta": {"anions_around": 5.875, "median_bond_angstrom": 1.976}, "Zr": {"anions_around": 6.688, "median_bond_angstrom": 2.16}}, "largest_force_left_ev_angstrom": 0.027, "structure_from_learned_potential": {"lattice_angstrom": [[11.232, 0.0, 0.0], [0.0, 11.232, 0.0], [0.0, 0.0, 11.232]], "sites_fractional": [["O", 0.2687, 0.8762, 0.5114], ["Ta", 0.957, 0.961, 0.9737], ["Zr", 0.7288, 0.7649, 0.0787], ["O", 0.5184, 0.974, 0.8744], ["Ta", 0.4968, 0.6243, 0.9505], ["O", 0.072, 0.2986, 0.4611], ["O", 0.8136, 0.8448, 0.4888], ["Ta", 0.4691, 0.0148, 0.0217], ["O", 0.3967, 0.6641, 0.5557], ["O", 0.6629, 0.1876, 0.7752], ["Zr", 0.5392, 0.0073, 0.4649], ["O", 0.7857, 0.4499, 0.7165], ["O", 0.0732, 0.8352, 0.9877], ["O", 0.9121, 0.834, 0.8387], ["O", 0.3043, 0.9865, 0.0518], ["Zr", 0.2524, 0.833, 0.9147], ["O", 0.3292, 0.1671, 0.735], ["O", 0.5227, 0.6728, 0.3459], ["Zr", 0.3001, 0.991, 0.6713], ["O", 0.4955, 0.008, 0.6549], ["O", 0.9414, 0.3159, 0.9361], ["Ta", 0.3812, 0.7658, 0.4283], ["O", 0.4166, 0.7739, 0.9717], ["O", 0.0527, 0.512, 0.0836], ["O", 0.2747, 0.7077, 0.3109], ["O", 0.5526, 0.1613, 0.3271], ["O", 0.0979, 0.535, 0.3647], ["O", 0.9003, 0.2282, 0.668], ["O", 0.4432, 0.9085, 0.3573], ["O", 0.4958, 0.4621, 0.0824], ["Zr", 0.5571, 0.8368, 0.7448], ["Zr", 0.2774, 0.3284, 0.8148], ["Zr", 0.501, 0.2009, 0.6871], ["O", 0.5024, 0.4006, 0.316], ["O", 0.1968, 0.9683, 0.8113], ["O", 0.323, 0.4398, 0.6948], ["O", 0.9185, 0.9926, 0.6327], ["Zr", 0.3293, 0.6133, 0.7214], ["O", 0.0632, 0.7672, 0.4296], ["Ta", 0.433, 0.2825, 0.4155], ["O", 0.943, 0.5636, 0.8294], ["O", 0.6519, 0.7513, 0.9101], ["O", 0.6794, 0.9688, 0.3447], ["O", 0.9753, 0.4739, 0.5919], ["O", 0.0083, 0.6986, 0.2009], ["Zr", 0.6732, 0.7148, 0.4499], ["Ta", 0.7967, 0.4734, 0.5436], ["O", 0.2996, 0.226, 0.2758], ["O", 0.1875, 0.6061, 0.6024], ["Zr", 0.2058, 0.1253, 0.146], ["Ta", 0.0753, 0.3533, 0.0259], ["O", 0.3647, 0.5385, 0.9015], ["Zr", 0.045, 0.6516, 0.9542], ["Zr", 0.9715, 0.3917, 0.7691], ["O", 0.5642, 0.8275, 0.5416], ["Ta", 0.1715, 0.6169, 0.2093], ["O", 0.6013, 0.982, 0.1237], ["O", 0.7859, 0.3395, 0.4683], ["Zr", 0.763, 0.6041, 0.8354], ["O", 0.1804, 0.0066, 0.2774], ["O", 0.9822, 0.0894, 0.4446], ["O", 0.3023, 0.3728, 0.4563], ["O", 0.7187, 0.9393, 0.7314], ["O", 0.6407, 0.5002, 0.9164], ["Zr", 0.5688, 0.3356, 0.9849], ["Ta", 0.8244, 0.0166, 0.4293], ["O", 0.181, 0.6882, 0.832], ["O", 0.0519, 0.0663, 0.0581], ["Ta", 0.8682, 0.8326, 0.6793], ["O", 0.9429, 0.9193, 0.3169], ["O", 0.7102, 0.5164, 0.2454], ["Zr", 0.1802, 0.3594, 0.3273], ["Ta", 0.5577, 0.5377, 0.2348], ["O", 0.2536, 0.4745, 0.204], ["Ta", 0.0458, 0.1919, 0.5774], ["Ta", 0.0542, 0.6089, 0.5201], ["Ta", 0.7914, 0.0959, 0.7256], ["O", 0.3651, 0.8293, 0.745], ["O", 0.0855, 0.2761, 0.1822], ["O", 0.5259, 0.3139, 0.5545], ["O", 0.5721, 0.6703, 0.1098], ["Ta", 0.6684, 0.1173, 0.2168], ["O", 0.6524, 0.5566, 0.5158], ["O", 0.7375, 0.715, 0.6869], ["Zr", 0.1147, 0.9512, 0.4213], ["O", 0.4694, 0.3105, 0.839], ["O", 0.8808, 0.072, 0.8652], ["O", 0.9811, 0.7229, 0.6333], ["O", 0.1277, 0.4366, 0.8748], ["Ta", 0.9176, 0.7538, 0.3258], ["O", 0.5109, 0.6554, 0.7744], ["O", 0.4062, 0.1291, 0.5016], ["O", 0.4647, 0.1755, 0.0327], ["O", 0.117, 0.2801, 0.7094], ["O", 0.2149, 0.2572, 0.9908], ["O", 0.8335, 0.9158, 0.0715], ["O", 0.8148, 0.1291, 0.29], ["O", 0.676, 0.2371, 0.0997], ["O", 0.8676, 0.6209, 0.4404], ["O", 0.7171, 0.0854, 0.5435], ["O", 0.2088, 0.6843, 0.0638], ["O", 0.8464, 0.6605, 0.0039], ["O", 0.7561, 0.7515, 0.269], ["O", 0.1619, 0.0673, 0.5686]]}, "structure_after_r2scan": {"lattice_angstrom": [[11.745, -0.128, 0.314], [-0.128, 10.843, 0.259], [0.314, 0.259, 11.076]], "sites_fractional": [["O", 0.2608, 0.8628, 0.4965], ["Ta", 0.9543, 0.9825, 0.9627], ["Zr", 0.7183, 0.7838, 0.0764], ["O", 0.5222, 0.0241, 0.8707], ["Ta", 0.5032, 0.628, 0.9552], ["O", 0.0564, 0.3018, 0.4585], ["O", 0.816, 0.8478, 0.4882], ["Ta", 0.4636, 0.9797, 0.0232], ["O", 0.4065, 0.6689, 0.5675], ["O", 0.664, 0.2064, 0.7741], ["Zr", 0.5539, 0.0284, 0.4822], ["O", 0.7906, 0.4506, 0.7374], ["O", 0.0566, 0.8493, 0.9922], ["O", 0.9325, 0.8697, 0.8168], ["O", 0.2971, 0.9765, 0.0371], ["Zr", 0.2332, 0.8426, 0.9151], ["O", 0.3242, 0.1608, 0.7138], ["O", 0.522, 0.6567, 0.3516], ["Zr", 0.2878, 0.988, 0.6503], ["O", 0.4819, 0.0092, 0.6588], ["O", 0.927, 0.3112, 0.9463], ["Ta", 0.3749, 0.7577, 0.4311], ["O", 0.4394, 0.8095, 0.9708], ["O", 0.0535, 0.4799, 0.0767], ["O", 0.3027, 0.71, 0.2913], ["O", 0.5583, 0.147, 0.3179], ["O", 0.1169, 0.5277, 0.3843], ["O", 0.8947, 0.2433, 0.6607], ["O", 0.4866, 0.8791, 0.3929], ["O", 0.4815, 0.454, 0.0974], ["Zr", 0.5534, 0.8531, 0.756], ["Zr", 0.2553, 0.3048, 0.8003], ["Zr", 0.4996, 0.1847, 0.7255], ["O", 0.496, 0.3898, 0.3415], ["O", 0.1809, 0.9717, 0.7988], ["O", 0.3288, 0.4466, 0.7183], ["O", 0.9095, 0.022, 0.6084], ["Zr", 0.3231, 0.625, 0.7389], ["O", 0.0909, 0.7511, 0.3694], ["Ta", 0.4111, 0.2543, 0.4183], ["O", 0.9444, 0.5555, 0.8567], ["O", 0.6567, 0.7524, 0.9058], ["O", 0.686, 0.9545, 0.3497], ["O", 0.9788, 0.5012, 0.6128], ["O", 0.0003, 0.6709, 0.185], ["Zr", 0.6472, 0.76, 0.4293], ["Ta", 0.8045, 0.5066, 0.5628], ["O", 0.3181, 0.2349, 0.2738], ["O", 0.1947, 0.6196, 0.6085], ["Zr", 0.2542, 0.1387, 0.1368], ["Ta", 0.0662, 0.317, 0.0243], ["O", 0.36, 0.5737, 0.926], ["Zr", 0.0327, 0.647, 0.9818], ["Zr", 0.9645, 0.3827, 0.7768], ["O", 0.5965, 0.846, 0.5788], ["Ta", 0.1748, 0.6343, 0.2279], ["O", 0.5976, 0.9512, 0.1196], ["O", 0.7849, 0.3746, 0.4856], ["Zr", 0.7731, 0.5947, 0.8571], ["O", 0.1953, 0.008, 0.2639], ["O", 0.9896, 0.0904, 0.4146], ["O", 0.2879, 0.3381, 0.4761], ["O", 0.726, 0.9401, 0.7345], ["O", 0.6223, 0.497, 0.9204], ["Zr", 0.5444, 0.3233, 0.9993], ["Ta", 0.8349, 0.022, 0.4208], ["O", 0.1682, 0.6843, 0.8479], ["O", 0.0371, 0.112, 0.0209], ["Ta", 0.8811, 0.842, 0.6671], ["O", 0.948, 0.9117, 0.308], ["O", 0.6982, 0.4944, 0.226], ["Zr", 0.1814, 0.3542, 0.331], ["Ta", 0.5542, 0.5251, 0.2411], ["O", 0.2476, 0.4863, 0.2087], ["Ta", 0.0312, 0.1786, 0.5731], ["Ta", 0.0701, 0.6241, 0.5225], ["Ta", 0.7822, 0.1099, 0.7185], ["O", 0.3505, 0.8338, 0.7544], ["O", 0.1156, 0.2594, 0.1889], ["O", 0.5211, 0.234, 0.5505], ["O", 0.5679, 0.6731, 0.1121], ["Ta", 0.6686, 0.0951, 0.2076], ["O", 0.682, 0.6052, 0.5165], ["O", 0.796, 0.694, 0.7004], ["Zr", 0.1115, 0.9446, 0.4028], ["O", 0.4461, 0.2923, 0.8635], ["O", 0.869, 0.0883, 0.8532], ["O", 0.0156, 0.7842, 0.5875], ["O", 0.1166, 0.403, 0.8661], ["Ta", 0.9165, 0.7404, 0.3097], ["O", 0.5074, 0.6695, 0.7782], ["O", 0.3819, 0.0805, 0.4699], ["O", 0.4369, 0.1459, 0.078], ["O", 0.1057, 0.2578, 0.7006], ["O", 0.2252, 0.2514, 0.9839], ["O", 0.827, 0.9393, 0.0675], ["O", 0.8073, 0.13, 0.2752], ["O", 0.6605, 0.215, 0.0805], ["O", 0.9033, 0.6207, 0.4398], ["O", 0.7227, 0.0934, 0.5326], ["O", 0.1976, 0.7048, 0.0731], ["O", 0.8411, 0.6794, 0.0106], ["O", 0.7637, 0.7441, 0.2603], ["O", 0.1472, 0.0533, 0.556]]}, "run_times": ["r²SCAN and HSE06 on the channel's crystal in our DFT code (8 atoms): 322 s on 16 vCPUs (Intel Xeon).", "melt, quench and vibrations of the glass with PET-MAD, 6 runs (104 atoms): 978 to 2,252 s each on 4 vCPUs (AMD EPYC, Intel Xeon).", "r²SCAN relaxation of the glass in our DFT code, 6 runs (104 atoms): 138 to 628 s each on 16 vCPUs (AMD EPYC, Intel Xeon).", "levels of the glass in our DFT code, once with HSE06 and twice with dielectric-dependent PBE0, 6 runs (104 atoms): 210 to 450 s each on 16 vCPUs (AMD EPYC).", "melt and quench of the insulator on the channel with PET-MAD, 10 runs (230 atoms): 638 to 1,238 s each on 16 vCPUs (AMD EPYC, Intel Xeon).", "r²SCAN relaxation of the stack in our DFT code, 10 runs (230 atoms): 170 to 600 s each on 16 vCPUs (AMD EPYC, Intel Xeon)."]}